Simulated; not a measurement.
{"formula": "CoCrTe4", "space_group": "P2/m", "property": "magnetic ground state among collinear orders", "method": {"name": "r²SCAN+rVV10", "program": "dft", "known_error": "On metals of V to Ni other than oxides and halides in our tests, it told rightly whether a magnet has a net moment or is an antiferromagnet in 82 of 96, made strong magnets' net moments 14% too large on average, and gave moments to 13 of 22 that have no magnetic order. Its competing phases and elements may have used any of our builds. Put on one zero, their energies agreed within 0.13 meV per atom in nine of ten, but about one magnetic run in fifty ended in another state."}, "notes": ["The moments are spins alone, and a site's is that within a sphere whose radius is about 0.4 of its atom's shortest bond.", "A label such as Te1 counts that element's sites, in the structure's order.", "The values with spin–orbit coupling rest on a further run, with no atom moved and the spins started along c. All the others leave it out.", "Plain r²SCAN's moments in the antiferromagnetic metals that we tested were about right where the measured ones are large, but 1 to 2 μB too high where those are about 2 μB or less. Plain r²SCAN also gives moments, small or large, to many metals that have no magnetic order."], "caution": "Some of these results are doubtful; see the notes after them.", "structure": {"cell": {"a": 5.787, "b": 3.796, "c": 6.627, "beta": 89.29}, "sites": [["Co", "1a", 0, 0, 0], ["Cr", "1f", 0, 0.5, 0.5], ["Te", "2m", 0.2561, 0, 0.6784], ["Te", "2n", 0.237, 0.5, 0.1494]], "relaxed_in": "r²SCAN+rVV10", "starting_structure": "a calculated one from the Alexandria database"}, "values": {"magnetic_order": "antiferromagnetic", "kind_of_order_is_decided_in_this_method": true, "net_moment_μB_per_formula_unit": 0.0, "site_moments_μB": {"Co": [0.22, -0.22], "Cr": [2.98, -2.98], "Te1": [0.1, -0.1], "Te2": [0.07, -0.07]}, "with_spin_orbit": {"sizes_of_spin_moments_μB": {"Co": 0.21, "Cr": 2.99}}, "without_it_on_the_same_k_points": {"sizes_of_spin_moments_μB": {"Co": 0.21, "Cr": 2.98}}, "list_of_orders": [{"order": "the ground state's order (spins opposed in none of the Cr–Cr pairs at 3.79 Å, all at 5.79 Å and none at 6.63 Å)", "energy_meV_per_magnetic_atom": -11.9}, {"order": "spins opposed in none of the Cr–Cr pairs at 3.79 Å, none at 5.79 Å and all at 6.63 Å", "energy_meV_per_magnetic_atom": -5.8}, {"order": "spins opposed in none of the Cr–Cr pairs at 3.79 Å, half at 5.79 Å and none at 6.63 Å", "energy_meV_per_magnetic_atom": -3.1}, {"order": "parallel spins", "energy_meV_per_magnetic_atom": 0}, {"order": "spins opposed in all of the Cr–Cr pairs at 3.79 Å, none at 5.79 Å and none at 6.63 Å", "energy_meV_per_magnetic_atom": 22}]}, "ground_state": {"method": "r²SCAN+rVV10", "program": "dft", "energy_above_hull_meV_per_atom": 54}, "notes_on_the_results": {"notes": ["By their coarse meshes of k-points, the list's energies can be several meV off.", "Spins are parallel out to 3.80 Å, and opposed in all of the Cr–Cr pairs at 5.79 Å and in none at 6.63 Å. The spins form alternating (100) layers, 5.8 Å apart.", "This is the lowest state found from 15 collinear starts. The list's distances and energies, per Cr, are from rougher runs with fewer k-points, on the structure relaxed from parallel spins. With the two compared states relaxed and with the full k-points, this state lies 14.9 meV per Cr below parallel spins. The list leaves out further states, from +2.4 up."]}}